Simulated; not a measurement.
{"fragment": "SiH2Cl2", "formula": "SiH2Cl2", "covered_by": "Si*, 20 in the cell, or 12.6 a nm²", "face": "MnP-type RhSi(011)", "about": "Part of a network of reactions for the thermal atomic layer deposition of RhSi on itself. The slab was cut from the crystal at rev-vdW-DF2's lattice (a = 5.570, b = 3.107, c = 6.393 Å), and is 7.0 Å thick, with its lowest 50% of atoms held and Si outermost. In rev-vdW-DF2 it had the lowest surface energy of 38 endings of 9 low-index faces that aren't polar, each in its smallest cell, at chemical potentials midway between those of the film's equilibria with its two neighbouring solids. In rev-vdW-DF2's tests of this slab with Cl, CO and an adatom, a finer k-mesh than the energies' moved an energy of adsorption by up to 0.02 eV (1.2%), and more held layers by 0.05 eV (3.8%), where the percentages are of those energies' mean size. The film is taken to be this form of the crystal, though it may grow in another, or be amorphous.", "method": "Plane-wave PAW DFT in our DFT code. rev-vdW-DF2 made the structures and vibrations, from starts that learned potentials proposed, and r²SCAN+rVV10, optB88-vdW and RPBE are single points on those structures. optB88-vdW is close kin to rev-vdW-DF2, so their agreement shows little. RPBE has no dispersion, so it binds large fragments too weakly, to the slab and to each other. A star marks what is adsorbed. Energies are electronic, with no zero-point energy unless they say so. PET-MAD ran with D3 dispersion. The slab is Rh48Si48, with its lowest 48 atoms held, in a cell of 1.58 nm² by 27.5 Å, with a dipole correction. Its k-mesh is 2×2 shifted for structures and 2×2 shifted for energies, which are extrapolated from a Gaussian smearing of 0.2 eV. Each energy had a search for lower electronic states. rev-vdW-DF2's also tested for a magnet, and the other methods have spin only where it found one. In a bond or a structure the slab's atoms are marked (s) and the layer's (l), and z is from the slab's highest atom under the layer alone. Atoms count as bonded within 1.22 times the sum of their covalent radii plus 0.1 Å, and hollows of different stacking aren't told apart. Wavenumbers are with the slab held still, so by the reduced mass the stretch of a bond to one of its atoms is too low, by up to about half where that atom is much the lighter. The layer is held still too, so the stretch of a heavy atom's bond to one of its light atoms can be several times too low. The layer serves as the surface. Its atoms stay near their places in the lowest arrangement found in which all touch the slab, and none of the slab's moves by over about 1.8 Å. Each energy is taken against that layer alone. Whatever the equation names is added to the whole layer. Whether such a layer would form, or last at a process's temperature, isn't tested here.", "the_layer_alone_in_rev-vdW-DF2": {"copies_by_their_bonds": {"Si to 2 Rh and 1 Si": 8, "Si to 1 Rh and 1 Si": 7, "Si to 1 Si": 3, "Si to 2 Rh": 1, "Si to 1 Rh and 2 Si": 1}, "contacts_of_bonding_length_between_copies": {"Si–Si": 27}}, "known_errors": ["Against 9 binding energies of H, O and small molecules on Ru, Rh and Ir, derived from measurements, the mean absolute error was 0.33 eV (29% of the mean size) in rev-vdW-DF2, 0.49 (43%) in r²SCAN+rVV10, 0.33 (29%) in optB88-vdW and 0.29 (25%) in RPBE. In rev-vdW-DF2, all of them were too strong. RPBE's error is mostly that of NH₃ and two alkanes, which it binds too weakly or not at all. In rev-vdW-DF2, 7 differences between them of over 0.2 eV (0.61 on average) were 25% off, and 100% had the right sign. So rev-vdW-DF2 missed our pass mark (0.2 eV and 25%, with differences under 50% off and 85% right in sign). Trends between faces are barely tested. No measured case had a halogen, a precursor or a large ligand, or was on Mo or a compound.", "That check is of clean faces. Among spectators only two values were checked, water's binding among O on Ru and CO's barrier to burning among O on Rh (with 0.44 of a layer, against the measured 0.5), and the mean absolute error was 0.18 eV (20% of the mean size) in rev-vdW-DF2, 0.33 (37%) in r²SCAN+rVV10, 0.18 (21%) in optB88-vdW and 0.27 (30%) in RPBE. These are too few for a pass.", "A lower arrangement may exist. A fragment that is no step's reactant has seldom had such a start.", "Of 161 random states and tops on covered faces, a search twice as long from another seed found one lower by over 0.1 eV for 29 (18%), by 1.12 eV at most, and only a higher one for 25. It found one for 1 of the 2 that had none.", "In 14 random cases with no spin in the narrower cells, VASP's r²SCAN+rVV10 gave the saddles' heights over their two ends within 0.008 eV of this program's on average (1.0% of their mean size), and 0.04 eV at worst."], "search": "The learned potential PET-MAD relaxed 112 starts, and then 64 changes to the lowest. The starts brought the free molecule down onto the layer, so a lower form may lie behind a barrier. Another learned potential relaxed the lowest again, with more starts. DFT relaxed 5 of the proposed structures.", "reaction": "SiH2Cl2(g) → SiH2Cl2*", "its_energy_eV": {"covered": {"rev-vdW-DF2": -0.42, "r²SCAN+rVV10": -0.42, "optB88-vdW": -0.51, "RPBE": 0.22, "range": "0.73 eV, 186% of their mean size (0.09 eV without RPBE)", "signs": "differ, but only by RPBE's"}, "clean": {"rev-vdW-DF2": -0.47, "r²SCAN+rVV10": -0.53, "optB88-vdW": -0.54, "RPBE": 0.22}}, "rise_from_the_clean_face_eV": {"rev-vdW-DF2": 0.05, "r²SCAN+rVV10": 0.1, "optB88-vdW": 0.03, "RPBE": -0.01, "range": "0.11 eV, of values near zero (0.07 eV without RPBE)", "signs": "too near zero to tell"}, "in_rev-vdW-DF2": {"bonded": "no bond to the slab", "bonded_on_the_clean_face": "no bond to the slab", "bonds_to_the_slab_Å": "none, and the nearest contact is 3.04 Å", "own_bonds_Å": {"Cl1–Si2": 2.06, "Si2–H3": 1.48, "Si2–H4": 1.48, "Si2–Cl5": 2.06}, "bader_charge_e": -0.06, "bader_charges_e": {"Cl1": -0.75, "Si2": 2.73, "H3": -0.63, "H4": -0.65, "Cl5": -0.75}, "work_function_eV": {"the_layer_alone": 4.66, "with_it": 4.71}, "wavenumbers_cm-1": "6 19 29 42 53 80 176 489 545 562 681 819 898 2186 2214", "structure_Å": "Cl1 0.00 0.00 4.96; Si2 -1.52 -1.33 4.54; H3 -2.64 -1.09 5.48; H4 -1.89 -1.15 3.11; Cl5 -0.84 -3.26 4.80"}, "doubts": ["Some of these results are doubtful; see the notes after them."], "notes_on_the_results": {"doubts": ["In rev-vdW-DF2 2 of 5 starts of SiH2Cl2* on the clean face didn't stay as they were. The lowest of those became SiHCl* + Cl* + H*, 1.36 eV below the given state, which may be short-lived."]}, "run_times": ["a search for a fragment's layers with the learned potential PET-MAD (132 atoms): 6,828 s on 16 vCPUs (AMD EPYC).", "anneals by molecular dynamics, and relaxations with a learned potential, and not DFT (116 atoms): 104 s on one shared H100.", "relaxations with a learned potential, and not DFT, 2 runs (116 to 121 atoms): 1 to 9 s each on one shared H100.", "rev-vdW-DF2 relaxation of a slab in our DFT code, 9 runs (116 to 121 atoms): 104 to 931 s each on 16 vCPUs (AMD EPYC, Intel Xeon).", "rev-vdW-DF2 single point on a slab in our DFT code, with a search for lower electronic states, 4 runs (116 to 121 atoms): 54 to 762 s each on 16 vCPUs (AMD EPYC, Intel Xeon).", "a search for a fragment's poses with the learned potential PET-MAD (121 atoms): 593 s on 16 vCPUs (AMD EPYC).", "r²SCAN+rVV10 single point on a slab in our DFT code, with a search for lower electronic states, 2 runs (116 to 121 atoms): 153 to 251 s each on 16 vCPUs (AMD EPYC).", "optB88-vdW single point on a slab in our DFT code, with a search for lower electronic states, 2 runs (116 to 121 atoms): 64 to 109 s each on 16 vCPUs (Intel Xeon).", "RPBE single point on a slab in our DFT code, with a search for lower electronic states, 2 runs (116 to 121 atoms): 46 to 56 s each on 16 vCPUs (Intel Xeon).", "rev-vdW-DF2 force constants of an adsorbate by finite differences in our DFT code (121 atoms): 697 s on 16 vCPUs (AMD EPYC)."]}